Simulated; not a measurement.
{"material": "amorphous Al₀.₈Sc₀.₂O₀.₉₁N₀.₃₉ on GaN", "family": "amorphous insulators on GaN and silicon carbide", "design": {"channel": "GaN", "host": "Al", "guest": "Sc", "share": 0.2, "nitrogen": 0.3}, "what": "one periodic stack of amorphous Al₀.₈Sc₀.₂O₀.₉₁N₀.₃₉ and GaN(0001), with two interfaces", "formula": "Al48Ga120Sc12H18N146O60", "method": "Quenched from the melt with the learned potential PET-MAD, and partly relaxed in r²SCAN with the channel's inner planes held. The barriers use this stack's line-up, HSE06 edges for the channel, and dielectric-dependent PBE0 edges for the vibrating glass. The channel is two mirrored halves, whose backs are capped with hydrogen and face each other across a gap.", "check_against_measurements": {"summary": "Barriers for holes were compared with 18 photoemission values from three groups, mostly of simple oxides on GaN. A change of insulator within one group's values was 0.63 eV off, against 1.03 eV for predicting no change, but among the metal oxides alone it was hardly better than predicting no change. Barriers for electrons failed the same check (1.6 eV off, no better than no change), and oxynitrides, the interface's own dipole and the other properties are unchecked.", "properties": {"barrier for holes": {"bar": "missed, with an error in a change of 0.63 eV, where 0.5 was allowed and predicting no change gives 1.03", "least_change_taken_as_resolved": "0.65 eV"}}, "failed": {"barrier for electrons": "an error in a change of 1.63 eV, against a bar of 0.50 and 1.60 for predicting no change"}}, "known_limit": "Against 12 measured cases on GaN and SiC, ten of this method's conduction edges were within about 0.8 eV, as often high as low. MgO's was about 3 eV too low, and that of an oxide of Al and Ti 1.5 eV too high. So a change in the barrier for electrons between insulators was no better than predicting none.", "caveats": ["By our own rule, a cell is partly crystallised if its cations' strongest Bragg peak is over half a perfect crystal's. Glassy ones have 0.15 to 0.4 of it, and some lie between.", "The hybrid's gaps of these glasses can miss those of real films by about 2 eV either way. Silica's is 9.9 eV against a measured 8.9 (Afanas'ev and Stesmans, 2000), and MgO's barriers on GaN are 2.3 eV for holes and 0.1 for electrons, against a measured 1.2 and 2.8 (Supardan and colleagues, 2019)."], "against_photoemission": "This very pair wasn't compared. In the check's Al₂O₃ on GaN, the insulator's conduction edge over the channel's valence edge is 0.13 eV above the median of 3 series of measurements (whose values span 0.8 eV), and the barrier for holes is within 0.1 eV of the median of 2 series of measurements (whose values span 0.8 eV). Nitrogen moves the valence edge, and this design may miss by another amount.", "quench_ps": 13.8, "partly_crystallised": false, "strongest_bragg_peak_of_the_cations": 0.24, "barriers_ev": {"electrons": 1.678, "holes": 0.405}, "r2scan_gap_at_one_k_point_ev": 1.367, "largest_force_left_ev_angstrom": 0.14, "structure_from_learned_potential": {"lattice_angstrom": [[9.567, 5.524, 0.0], [-9.567, 5.524, 0.0], [0.0, 0.0, 46.941]], "sites_fractional": [["Ga", 0.0008, 0.4954, 0.5986], ["Ga", 0.17, 0.831, 0.5992], ["Ga", 0.0062, 0.9994, 0.5988], ["Ga", 0.164, 0.3284, 0.5998], ["Ga", 0.3293, 0.6598, 0.5988], ["Ga", 0.3325, 0.1621, 0.5969], ["Ga", 0.5005, 0.4966, 0.5968], ["Ga", 0.6652, 0.8285, 0.5954], ["Ga", 0.501, 0.9933, 0.5981], ["Ga", 0.67, 0.3342, 0.5948], ["Ga", 0.8395, 0.6658, 0.5973], ["Ga", 0.8312, 0.1591, 0.5996], ["N", 0.1662, 0.6631, 0.5845], ["N", 0.3354, 0.9956, 0.584], ["N", 0.1684, 0.1655, 0.5839], ["N", 0.3332, 0.4959, 0.5847], ["N", 0.4975, 0.826, 0.5839], ["N", 0.4989, 0.3305, 0.5837], ["N", 0.6692, 0.663, 0.5839], ["N", 0.8353, 0.9925, 0.5839], ["N", 0.6658, 0.1629, 0.5844], ["N", 0.8381, 0.4996, 0.5836], ["N", 0.005, 0.8327, 0.5842], ["N", 0.9953, 0.3283, 0.5844], ["Ga", 0.1664, 0.6664, 0.5428], ["Ga", 0.3334, 0.999, 0.5425], ["Ga", 0.1665, 0.1669, 0.5426], ["Ga", 0.3325, 0.4992, 0.5429], ["Ga", 0.4991, 0.8322, 0.5422], ["Ga", 0.4991, 0.3328, 0.5419], ["Ga", 0.6673, 0.6663, 0.5421], ["Ga", 0.8344, 0.9997, 0.5425], ["Ga", 0.667, 0.1655, 0.5426], ["Ga", 0.8351, 0.5004, 0.542], ["Ga", 0.0013, 0.8341, 0.5427], ["Ga", 0.9992, 0.3327, 0.5431], ["N", 0.0, 0.5, 0.5288], ["N", 0.1667, 0.8333, 0.5288], ["N", 0.0, 0.0, 0.5288], ["N", 0.1667, 0.3333, 0.5288], ["N", 0.3333, 0.6667, 0.5288], ["N", 0.3333, 0.1667, 0.5288], ["N", 0.5, 0.5, 0.5288], ["N", 0.6667, 0.8333, 0.5288], ["N", 0.5, 0.0, 0.5288], ["N", 0.6667, 0.3333, 0.5288], ["N", 0.8333, 0.6667, 0.5288], ["N", 0.8333, 0.1667, 0.5288], ["Ga", 0.0, 0.5, 0.4871], ["Ga", 0.1667, 0.8333, 0.4871], ["Ga", 0.0, 0.0, 0.4871], ["Ga", 0.1667, 0.3333, 0.4871], ["Ga", 0.3333, 0.6667, 0.4871], ["Ga", 0.3333, 0.1667, 0.4871], ["Ga", 0.5, 0.5, 0.4871], ["Ga", 0.6667, 0.8333, 0.4871], ["Ga", 0.5, 0.0, 0.4871], ["Ga", 0.6667, 0.3333, 0.4871], ["Ga", 0.8333, 0.6667, 0.4871], ["Ga", 0.8333, 0.1667, 0.4871], ["N", 0.1667, 0.6667, 0.4734], ["N", 0.3333, 1.0, 0.4734], ["N", 0.1667, 0.1667, 0.4734], ["N", 0.3333, 0.5, 0.4734], ["N", 0.5, 0.8333, 0.4734], ["N", 0.5, 0.3333, 0.4734], ["N", 0.6667, 0.6667, 0.4734], ["N", 0.8333, 1.0, 0.4734], ["N", 0.6667, 0.1667, 0.4734], ["N", 0.8333, 0.5, 0.4734], ["N", 0.0, 0.8333, 0.4734], ["N", 1.0, 0.3333, 0.4734], ["Ga", 0.1667, 0.6667, 0.4317], ["Ga", 0.3333, 1.0, 0.4317], ["Ga", 0.1667, 0.1667, 0.4317], ["Ga", 0.3333, 0.5, 0.4317], ["Ga", 0.5, 0.8333, 0.4317], ["Ga", 0.5, 0.3333, 0.4317], ["Ga", 0.6667, 0.6667, 0.4317], ["Ga", 0.8333, 1.0, 0.4317], ["Ga", 0.6667, 0.1667, 0.4317], ["Ga", 0.8333, 0.5, 0.4317], ["Ga", 0.0, 0.8333, 0.4317], ["Ga", 1.0, 0.3333, 0.4317], ["N", 0.0, 0.5, 0.4181], ["N", 0.1667, 0.8333, 0.4181], ["N", 0.0, 0.0, 0.4181], ["N", 0.1667, 0.3333, 0.4181], ["N", 0.3333, 0.6667, 0.4181], ["N", 0.3333, 0.1667, 0.4181], ["N", 0.5, 0.5, 0.4181], ["N", 0.6667, 0.8333, 0.4181], ["N", 0.5, 0.0, 0.4181], ["N", 0.6667, 0.3333, 0.4181], ["N", 0.8333, 0.6667, 0.4181], ["N", 0.8333, 0.1667, 0.4181], ["Ga", 0.0, 0.5, 0.3764], ["Ga", 0.1667, 0.8333, 0.3764], ["Ga", 0.0, 0.0, 0.3764], ["Ga", 0.1667, 0.3333, 0.3764], ["Ga", 0.3333, 0.6667, 0.3764], ["Ga", 0.3333, 0.1667, 0.3764], ["Ga", 0.5, 0.5, 0.3764], ["Ga", 0.6667, 0.8333, 0.3764], ["Ga", 0.5, 0.0, 0.3764], ["Ga", 0.6667, 0.3333, 0.3764], ["Ga", 0.8333, 0.6667, 0.3764], ["Ga", 0.8333, 0.1667, 0.3764], ["N", 0.1667, 0.6667, 0.3628], ["N", 0.3333, 1.0, 0.3628], ["N", 0.1667, 0.1667, 0.3628], ["N", 0.3333, 0.5, 0.3628], ["N", 0.5, 0.8333, 0.3628], ["N", 0.5, 0.3333, 0.3628], ["N", 0.6667, 0.6667, 0.3628], ["N", 0.8333, 1.0, 0.3628], ["N", 0.6667, 0.1667, 0.3628], ["N", 0.8333, 0.5, 0.3628], ["N", 0.0, 0.8333, 0.3628], ["N", 1.0, 0.3333, 0.3628], ["H", 0.3333, 1.0, 0.341], ["H", 0.1667, 0.1667, 0.341], ["H", 0.3333, 0.5, 0.341], ["H", 0.5, 0.8333, 0.341], ["H", 0.6667, 0.6667, 0.341], ["H", 0.6667, 0.1667, 0.341], ["H", 0.8333, 0.5, 0.341], ["H", 0.0, 0.8333, 0.341], ["H", 1.0, 0.3333, 0.341], ["Ga", 0.0081, 0.5079, 0.9975], ["Ga", 0.1616, 0.8404, 0.0014], ["Ga", 0.0187, 0.993, 0.0002], ["Ga", 0.1638, 0.3306, 0.0033], ["Ga", 0.3352, 0.6683, 0.0037], ["Ga", 0.341, 0.1724, 0.0029], ["Ga", 0.4959, 0.5009, 0.0], ["Ga", 0.6659, 0.8386, 0.9944], ["Ga", 0.4946, 0.9979, 0.001], ["Ga", 0.6744, 0.3379, 0.9976], ["Ga", 0.8308, 0.6637, 0.0003], ["Ga", 0.8409, 0.1692, 0.9988], ["N", 0.1692, 0.6744, 0.0133], ["N", 0.3336, 0.003, 0.0157], ["N", 0.1701, 0.1664, 0.0143], ["N", 0.3321, 0.4979, 0.0152], ["N", 0.5053, 0.8368, 0.0141], ["N", 0.5085, 0.3416, 0.0138], ["N", 0.6636, 0.6702, 0.0106], ["N", 0.8432, 0.9998, 0.01], ["N", 0.6692, 0.1661, 0.0113], ["N", 0.8379, 0.501, 0.0133], ["N", 0.99, 0.8237, 0.0169], ["N", 0.9988, 0.3366, 0.0139], ["Ga", 0.1657, 0.6673, 0.0552], ["Ga", 0.3334, 0.9998, 0.0563], ["Ga", 0.1667, 0.1659, 0.056], ["Ga", 0.3339, 0.4996, 0.0563], ["Ga", 0.5021, 0.8346, 0.0554], ["Ga", 0.5023, 0.3352, 0.0554], ["Ga", 0.6667, 0.6681, 0.0541], ["Ga", 0.8343, 0.9992, 0.0537], ["Ga", 0.6672, 0.1672, 0.0543], ["Ga", 0.8342, 0.5001, 0.0547], ["Ga", 0.9985, 0.832, 0.0569], ["Ga", 0.9988, 0.3341, 0.0554], ["N", 0.0, 0.5, 0.069], ["N", 0.1667, 0.8333, 0.069], ["N", 0.0, 0.0, 0.069], ["N", 0.1667, 0.3333, 0.069], ["N", 0.3333, 0.6667, 0.069], ["N", 0.3333, 0.1667, 0.069], ["N", 0.5, 0.5, 0.069], ["N", 0.6667, 0.8333, 0.069], ["N", 0.5, 0.0, 0.069], ["N", 0.6667, 0.3333, 0.069], ["N", 0.8333, 0.6667, 0.069], ["N", 0.8333, 0.1667, 0.069], ["Ga", 0.0, 0.5, 0.1107], ["Ga", 0.1667, 0.8333, 0.1107], ["Ga", 0.0, 0.0, 0.1107], ["Ga", 0.1667, 0.3333, 0.1107], ["Ga", 0.3333, 0.6667, 0.1107], ["Ga", 0.3333, 0.1667, 0.1107], ["Ga", 0.5, 0.5, 0.1107], ["Ga", 0.6667, 0.8333, 0.1107], ["Ga", 0.5, 0.0, 0.1107], ["Ga", 0.6667, 0.3333, 0.1107], ["Ga", 0.8333, 0.6667, 0.1107], ["Ga", 0.8333, 0.1667, 0.1107], ["N", 0.1667, 0.6667, 0.1243], ["N", 0.3333, 1.0, 0.1243], ["N", 0.1667, 0.1667, 0.1243], ["N", 0.3333, 0.5, 0.1243], ["N", 0.5, 0.8333, 0.1243], ["N", 0.5, 0.3333, 0.1243], ["N", 0.6667, 0.6667, 0.1243], ["N", 0.8333, 1.0, 0.1243], ["N", 0.6667, 0.1667, 0.1243], ["N", 0.8333, 0.5, 0.1243], ["N", 0.0, 0.8333, 0.1243], ["N", 1.0, 0.3333, 0.1243], ["Ga", 0.1667, 0.6667, 0.166], ["Ga", 0.3333, 1.0, 0.166], ["Ga", 0.1667, 0.1667, 0.166], ["Ga", 0.3333, 0.5, 0.166], ["Ga", 0.5, 0.8333, 0.166], ["Ga", 0.5, 0.3333, 0.166], ["Ga", 0.6667, 0.6667, 0.166], ["Ga", 0.8333, 1.0, 0.166], ["Ga", 0.6667, 0.1667, 0.166], ["Ga", 0.8333, 0.5, 0.166], ["Ga", 0.0, 0.8333, 0.166], ["Ga", 1.0, 0.3333, 0.166], ["N", 0.0, 0.5, 0.1796], ["N", 0.1667, 0.8333, 0.1796], ["N", 0.0, 0.0, 0.1796], ["N", 0.1667, 0.3333, 0.1796], ["N", 0.3333, 0.6667, 0.1796], ["N", 0.3333, 0.1667, 0.1796], ["N", 0.5, 0.5, 0.1796], ["N", 0.6667, 0.8333, 0.1796], ["N", 0.5, 0.0, 0.1796], ["N", 0.6667, 0.3333, 0.1796], ["N", 0.8333, 0.6667, 0.1796], ["N", 0.8333, 0.1667, 0.1796], ["Ga", 0.0, 0.5, 0.2213], ["Ga", 0.1667, 0.8333, 0.2213], ["Ga", 0.0, 0.0, 0.2213], ["Ga", 0.1667, 0.3333, 0.2213], ["Ga", 0.3333, 0.6667, 0.2213], ["Ga", 0.3333, 0.1667, 0.2213], ["Ga", 0.5, 0.5, 0.2213], ["Ga", 0.6667, 0.8333, 0.2213], ["Ga", 0.5, 0.0, 0.2213], ["Ga", 0.6667, 0.3333, 0.2213], ["Ga", 0.8333, 0.6667, 0.2213], ["Ga", 0.8333, 0.1667, 0.2213], ["N", 0.1667, 0.6667, 0.235], ["N", 0.3333, 1.0, 0.235], ["N", 0.1667, 0.1667, 0.235], ["N", 0.3333, 0.5, 0.235], ["N", 0.5, 0.8333, 0.235], ["N", 0.5, 0.3333, 0.235], ["N", 0.6667, 0.6667, 0.235], ["N", 0.8333, 1.0, 0.235], ["N", 0.6667, 0.1667, 0.235], ["N", 0.8333, 0.5, 0.235], ["N", 0.0, 0.8333, 0.235], ["N", 1.0, 0.3333, 0.235], ["H", 0.3333, 1.0, 0.2567], ["H", 0.1667, 0.1667, 0.2567], ["H", 0.3333, 0.5, 0.2567], ["H", 0.5, 0.8333, 0.2567], ["H", 0.6667, 0.6667, 0.2567], ["H", 0.6667, 0.1667, 0.2567], ["H", 0.8333, 0.5, 0.2567], ["H", 0.0, 0.8333, 0.2567], ["H", 1.0, 0.3333, 0.2567], ["O", 0.2983, 0.727, 0.8343], ["O", 0.1738, 0.67, 0.8829], ["Sc", 0.6157, 0.013, 0.8772], ["Al", 0.3279, 0.6346, 0.7698], ["O", 0.9566, 0.2334, 0.825], ["Al", 0.4998, 0.8049, 0.7056], ["O", 0.5229, 0.2964, 0.9122], ["Al", 0.6352, 0.2067, 0.7242], ["O", 0.0166, 0.509, 0.8393], ["O", 0.0629, 0.8211, 0.744], ["Al", 0.9113, 0.7582, 0.8089], ["O", 0.6617, 0.3551, 0.6342], ["Al", 0.2062, 0.3543, 0.7616], ["Sc", 0.8402, 0.8343, 0.6533], ["O", 0.6761, 0.6691, 0.893], ["N", 0.5031, 0.9775, 0.6394], ["O", 0.0116, 0.6999, 0.9189], ["Al", 0.6625, 0.9791, 0.6533], ["O", 0.4674, 0.7273, 0.9128], ["O", 0.1405, 0.8635, 0.8668], ["O", 0.8765, 0.6388, 0.866], ["N", 0.6402, 0.8631, 0.9544], ["O", 0.8673, 0.1836, 0.9572], ["N", 0.2108, 0.9999, 0.694], ["Al", 0.6432, 0.7728, 0.9161], ["Al", 0.313, 0.3276, 0.85], ["Al", 0.1858, 0.0025, 0.654], ["Al", 0.9831, 0.7764, 0.8874], ["Al", 0.5627, 0.2516, 0.8401], ["Al", 0.9924, 0.3879, 0.7668], ["O", 0.5304, 0.5236, 0.6379], ["Sc", 0.8488, 0.4378, 0.8668], ["Al", 0.2636, 0.8714, 0.896], ["Al", 0.9952, 0.1598, 0.6513], ["N", 0.5405, 0.9614, 0.7947], ["Sc", 0.3769, 0.6988, 0.8732], ["N", 0.0257, 0.2614, 0.7469], ["Al", 0.8551, 0.9811, 0.7087], ["Al", 0.3064, 0.0125, 0.9494], ["Sc", 0.6289, 0.8654, 0.7715], ["N", 0.8201, 0.1127, 0.6381], ["N", 0.1807, 0.4699, 0.9182], ["N", 0.3243, 0.652, 0.6408], ["N", 0.5194, 0.1832, 0.6925], ["N", 0.4827, 0.6837, 0.7946], ["Sc", 0.1972, 0.998, 0.826], ["Al", 0.9972, 0.8192, 0.9428], ["O", 0.3812, 0.8573, 0.6911], ["O", 0.2028, 0.4148, 0.8554], ["N", 0.8212, 0.2994, 0.7117], ["Al", 0.304, 0.4891, 0.9478], ["Al", 0.2191, 0.153, 0.7161], ["N", 0.8447, 0.4115, 0.909], ["Al", 0.6788, 0.5067, 0.6506], ["Al", 0.1541, 0.4819, 0.6536], ["Al", 0.1298, 0.6961, 0.8449], ["N", 0.6334, 0.364, 0.7404], ["O", 0.8856, 0.6356, 0.7824], ["O", 0.8751, 0.8419, 0.694], ["O", 0.3519, 0.6491, 0.9651], ["Al", 0.7324, 0.0406, 0.9379], ["O", 0.0055, 0.1938, 0.9017], ["Al", 0.0199, 0.3478, 0.9435], ["Al", 0.9816, 0.0871, 0.8262], ["O", 0.6647, 0.4176, 0.8544], ["Al", 0.4818, 0.6439, 0.6516], ["O", 0.2695, 0.7824, 0.9295], ["O", 0.4799, 0.7863, 0.7419], ["N", 0.0249, 0.0057, 0.6405], ["O", 0.3132, 0.5109, 0.7423], ["Sc", 0.5236, 0.1715, 0.6512], ["Al", 0.0636, 0.6967, 0.7656], ["Al", 0.1265, 0.611, 0.9213], ["O", 0.38, 0.1861, 0.964], ["O", 0.751, 0.9593, 0.9049], ["N", 0.6805, 0.372, 0.9576], ["O", 0.0236, 0.5247, 0.6403], ["N", 0.2821, 0.0266, 0.9123], ["N", 0.5773, 0.839, 0.852], ["Al", 0.037, 0.8485, 0.7089], ["O", 0.4538, 0.4682, 0.9575], ["Al", 0.4674, 0.8098, 0.8194], ["Al", 0.5272, 0.3522, 0.7061], ["N", 0.7336, 0.6976, 0.8259], ["Sc", 0.9927, 0.058, 0.7626], ["Al", 0.3893, 0.9422, 0.7738], ["O", 0.5876, 0.2456, 0.8036], ["Al", 0.5059, 0.3446, 0.9479], ["O", 0.1585, 0.3405, 0.9642], ["N", 0.1389, 0.3257, 0.6387], ["O", 0.6399, 0.8057, 0.639], ["Al", 0.982, 0.2915, 0.7097], ["Al", 0.0086, 0.6706, 0.6537], ["Al", 0.8594, 0.5176, 0.9427], ["O", 0.8301, 0.3169, 0.7842], ["O", 0.08, 0.7784, 0.8173], ["O", 0.9962, 0.5311, 0.7483], ["O", 0.7992, 0.9546, 0.7449], ["N", 0.1292, 0.9287, 0.9683], ["N", 0.3501, 0.3288, 0.7046], ["O", 0.1454, 0.4414, 0.692], ["O", 0.9581, 0.893, 0.9109], ["O", 0.454, 0.6367, 0.6895], ["Al", 0.4323, 0.807, 0.9446], ["Al", 0.6862, 0.5879, 0.8607], ["O", 0.6702, 0.9277, 0.6904], ["Al", 0.7363, 0.859, 0.8368], ["O", 0.253, 0.7541, 0.7712], ["O", 0.6407, 0.1074, 0.9188], ["O", 0.3931, 0.1838, 0.8546], ["N", 0.4567, 0.0631, 0.743], ["Al", 0.159, 0.3436, 0.8911], ["N", 0.0112, 0.5056, 0.957], ["Sc", 0.7281, 0.1486, 0.8091], ["Sc", 0.8466, 0.4907, 0.7149], ["O", 0.5373, 0.4387, 0.7879], ["O", 0.2445, 0.2123, 0.7589], ["N", 0.8444, 0.661, 0.6385], ["O", 0.6763, 0.1842, 0.8514], ["O", 0.9558, 0.1435, 0.6889], ["O", 0.337, 0.1398, 0.6366], ["O", 0.4331, 0.9584, 0.9632], ["O", 0.793, 0.9869, 0.8078], ["Al", 0.3775, 0.0107, 0.7066], ["O", 0.0406, 0.0341, 0.7246], ["O", 0.3189, 0.0349, 0.7937], ["O", 0.4179, 0.9072, 0.8793], ["Sc", 0.7238, 0.4335, 0.7802], ["O", 0.8542, 0.672, 0.96], ["O", 0.0044, 0.956, 0.8034], ["O", 0.2897, 0.2943, 0.8883], ["Al", 0.337, 0.8244, 0.653], ["Al", 0.9255, 0.0183, 0.8936], ["Al", 0.6742, 0.2797, 0.9225], ["Sc", 0.4374, 0.226, 0.7713], ["Al", 0.3645, 0.1853, 0.8932], ["O", 0.6729, 0.4866, 0.6873], ["O", 0.1722, 0.174, 0.8322], ["O", 0.9931, 0.6776, 0.6911], ["N", 0.1667, 0.4589, 0.7889], ["Al", 0.0947, 0.4126, 0.8258], ["N", 0.1758, 0.8309, 0.6412], ["Al", 0.5463, 0.5721, 0.8097], ["O", 0.4727, 0.487, 0.8433], ["O", 0.9007, 0.9738, 0.8569], ["Al", 0.3164, 0.4736, 0.7058]]}, "structure_after_r2scan": {"lattice_angstrom": [[9.567, 5.524, 0.0], [-9.567, 5.524, 0.0], [0.0, 0.0, 46.941]], "sites_fractional": [["Ga", 0.0006, 0.4984, 0.5989], ["Ga", 0.1694, 0.8336, 0.5994], ["Ga", 0.0056, 0.0021, 0.5992], ["Ga", 0.1636, 0.3313, 0.5999], ["Ga", 0.3291, 0.6628, 0.5988], ["Ga", 0.3319, 0.1642, 0.5968], ["Ga", 0.5, 0.4989, 0.597], ["Ga", 0.6647, 0.8304, 0.5955], ["Ga", 0.5006, 0.9963, 0.5982], ["Ga", 0.6703, 0.3378, 0.5951], ["Ga", 0.8394, 0.6693, 0.5977], ["Ga", 0.831, 0.1613, 0.5995], ["N", 0.1658, 0.6655, 0.5845], ["N", 0.3348, 0.9978, 0.5839], ["N", 0.168, 0.168, 0.5841], ["N", 0.3332, 0.4987, 0.5848], ["N", 0.4976, 0.8287, 0.5839], ["N", 0.4985, 0.3329, 0.5838], ["N", 0.6687, 0.665, 0.584], ["N", 0.8347, 0.9944, 0.5838], ["N", 0.6658, 0.1664, 0.5845], ["N", 0.8384, 0.5028, 0.5838], ["N", 0.005, 0.8356, 0.5843], ["N", 0.9953, 0.3314, 0.5844], ["Ga", 0.1664, 0.6667, 0.5429], ["Ga", 0.3333, 0.9991, 0.5426], ["Ga", 0.1663, 0.1671, 0.5427], ["Ga", 0.3325, 0.4995, 0.543], ["Ga", 0.499, 0.8326, 0.5423], ["Ga", 0.499, 0.3331, 0.5421], ["Ga", 0.6674, 0.6666, 0.5422], ["Ga", 0.8345, 0.9998, 0.5425], ["Ga", 0.6669, 0.166, 0.5427], ["Ga", 0.8353, 0.501, 0.5422], ["Ga", 0.0013, 0.8345, 0.5429], ["Ga", 0.9991, 0.3332, 0.5431], ["N", 0.0, 0.5, 0.5288], ["N", 0.1667, 0.8333, 0.5288], ["N", 0.0, 0.0, 0.5288], ["N", 0.1667, 0.3333, 0.5288], ["N", 0.3333, 0.6667, 0.5288], ["N", 0.3333, 0.1667, 0.5288], ["N", 0.5, 0.5, 0.5288], ["N", 0.6667, 0.8333, 0.5288], ["N", 0.5, 0.0, 0.5288], ["N", 0.6667, 0.3333, 0.5288], ["N", 0.8333, 0.6667, 0.5288], ["N", 0.8333, 0.1667, 0.5288], ["Ga", 0.0, 0.5, 0.4871], ["Ga", 0.1667, 0.8333, 0.4871], ["Ga", 0.0, 0.0, 0.4871], ["Ga", 0.1667, 0.3333, 0.4871], ["Ga", 0.3333, 0.6667, 0.4871], ["Ga", 0.3333, 0.1667, 0.4871], ["Ga", 0.5, 0.5, 0.4871], ["Ga", 0.6667, 0.8333, 0.4871], ["Ga", 0.5, 0.0, 0.4871], ["Ga", 0.6667, 0.3333, 0.4871], ["Ga", 0.8333, 0.6667, 0.4871], ["Ga", 0.8333, 0.1667, 0.4871], ["N", 0.1667, 0.6667, 0.4734], ["N", 0.3333, 1.0, 0.4734], ["N", 0.1667, 0.1667, 0.4734], ["N", 0.3333, 0.5, 0.4734], ["N", 0.5, 0.8333, 0.4734], ["N", 0.5, 0.3333, 0.4734], ["N", 0.6667, 0.6667, 0.4734], ["N", 0.8333, 1.0, 0.4734], ["N", 0.6667, 0.1667, 0.4734], ["N", 0.8333, 0.5, 0.4734], ["N", 0.0, 0.8333, 0.4734], ["N", 1.0, 0.3333, 0.4734], ["Ga", 0.1667, 0.6667, 0.4317], ["Ga", 0.3333, 1.0, 0.4317], ["Ga", 0.1667, 0.1667, 0.4317], ["Ga", 0.3333, 0.5, 0.4317], ["Ga", 0.5, 0.8333, 0.4317], ["Ga", 0.5, 0.3333, 0.4317], ["Ga", 0.6667, 0.6667, 0.4317], ["Ga", 0.8333, 1.0, 0.4317], ["Ga", 0.6667, 0.1667, 0.4317], ["Ga", 0.8333, 0.5, 0.4317], ["Ga", 0.0, 0.8333, 0.4317], ["Ga", 1.0, 0.3333, 0.4317], ["N", 0.0, 0.5, 0.4181], ["N", 0.1667, 0.8333, 0.4181], ["N", 0.0, 0.0, 0.4181], ["N", 0.1667, 0.3333, 0.4181], ["N", 0.3333, 0.6667, 0.4181], ["N", 0.3333, 0.1667, 0.4181], ["N", 0.5, 0.5, 0.4181], ["N", 0.6667, 0.8333, 0.4181], ["N", 0.5, 0.0, 0.4181], ["N", 0.6667, 0.3333, 0.4181], ["N", 0.8333, 0.6667, 0.4181], ["N", 0.8333, 0.1667, 0.4181], ["Ga", 0.0, 0.5, 0.3764], ["Ga", 0.1667, 0.8333, 0.3764], ["Ga", 0.0, 0.0, 0.3764], ["Ga", 0.1667, 0.3333, 0.3764], ["Ga", 0.3333, 0.6667, 0.3764], ["Ga", 0.3333, 0.1667, 0.3764], ["Ga", 0.5, 0.5, 0.3764], ["Ga", 0.6667, 0.8333, 0.3764], ["Ga", 0.5, 0.0, 0.3764], ["Ga", 0.6667, 0.3333, 0.3764], ["Ga", 0.8333, 0.6667, 0.3764], ["Ga", 0.8333, 0.1667, 0.3764], ["N", 0.1667, 0.6667, 0.3628], ["N", 0.3333, 1.0, 0.3628], ["N", 0.1667, 0.1667, 0.3628], ["N", 0.3333, 0.5, 0.3628], ["N", 0.5, 0.8333, 0.3628], ["N", 0.5, 0.3333, 0.3628], ["N", 0.6667, 0.6667, 0.3628], ["N", 0.8333, 1.0, 0.3628], ["N", 0.6667, 0.1667, 0.3628], ["N", 0.8333, 0.5, 0.3628], ["N", 0.0, 0.8333, 0.3628], ["N", 1.0, 0.3333, 0.3628], ["H", 0.3333, 1.0, 0.341], ["H", 0.1667, 0.1667, 0.341], ["H", 0.3333, 0.5, 0.341], ["H", 0.5, 0.8333, 0.341], ["H", 0.6667, 0.6667, 0.341], ["H", 0.6667, 0.1667, 0.341], ["H", 0.8333, 0.5, 0.341], ["H", 0.0, 0.8333, 0.341], ["H", 1.0, 0.3333, 0.341], ["Ga", 0.0048, 0.5071, 0.9969], ["Ga", 0.159, 0.8404, 0.0011], ["Ga", 0.0176, 0.9927, 0.9995], ["Ga", 0.1622, 0.3308, 0.0031], ["Ga", 0.3334, 0.6684, 0.0035], ["Ga", 0.3391, 0.172, 0.0026], ["Ga", 0.4939, 0.5006, 0.9996], ["Ga", 0.6634, 0.8391, 0.9942], ["Ga", 0.4921, 0.9979, 0.0006], ["Ga", 0.6717, 0.3382, 0.9972], ["Ga", 0.8298, 0.6644, 0.9999], ["Ga", 0.8395, 0.1691, 0.9987], ["N", 0.167, 0.674, 0.0131], ["N", 0.3314, 0.0027, 0.0156], ["N", 0.1687, 0.1665, 0.0141], ["N", 0.3308, 0.4984, 0.0151], ["N", 0.5031, 0.8371, 0.014], ["N", 0.5063, 0.3414, 0.0137], ["N", 0.6621, 0.67, 0.0104], ["N", 0.8418, 0.9997, 0.0099], ["N", 0.6675, 0.1661, 0.0111], ["N", 0.8357, 0.5011, 0.0131], ["N", 0.9884, 0.8238, 0.0169], ["N", 0.9975, 0.3368, 0.0139], ["Ga", 0.1653, 0.6673, 0.055], ["Ga", 0.3332, 0.9998, 0.0562], ["Ga", 0.1664, 0.1658, 0.0558], ["Ga", 0.3338, 0.4996, 0.0562], ["Ga", 0.5018, 0.8347, 0.0552], ["Ga", 0.5021, 0.3353, 0.0552], ["Ga", 0.6664, 0.6681, 0.0538], ["Ga", 0.8344, 0.9991, 0.0534], ["Ga", 0.6669, 0.1672, 0.0541], ["Ga", 0.834, 0.5003, 0.0545], ["Ga", 0.9982, 0.8319, 0.0568], ["Ga", 0.9986, 0.3342, 0.0552], ["N", 0.0, 0.5, 0.069], ["N", 0.1667, 0.8333, 0.069], ["N", 0.0, 0.0, 0.069], ["N", 0.1667, 0.3333, 0.069], ["N", 0.3333, 0.6667, 0.069], ["N", 0.3333, 0.1667, 0.069], ["N", 0.5, 0.5, 0.069], ["N", 0.6667, 0.8333, 0.069], ["N", 0.5, 0.0, 0.069], ["N", 0.6667, 0.3333, 0.069], ["N", 0.8333, 0.6667, 0.069], ["N", 0.8333, 0.1667, 0.069], ["Ga", 0.0, 0.5, 0.1107], ["Ga", 0.1667, 0.8333, 0.1107], ["Ga", 0.0, 0.0, 0.1107], ["Ga", 0.1667, 0.3333, 0.1107], ["Ga", 0.3333, 0.6667, 0.1107], ["Ga", 0.3333, 0.1667, 0.1107], ["Ga", 0.5, 0.5, 0.1107], ["Ga", 0.6667, 0.8333, 0.1107], ["Ga", 0.5, 0.0, 0.1107], ["Ga", 0.6667, 0.3333, 0.1107], ["Ga", 0.8333, 0.6667, 0.1107], ["Ga", 0.8333, 0.1667, 0.1107], ["N", 0.1667, 0.6667, 0.1243], ["N", 0.3333, 1.0, 0.1243], ["N", 0.1667, 0.1667, 0.1243], ["N", 0.3333, 0.5, 0.1243], ["N", 0.5, 0.8333, 0.1243], ["N", 0.5, 0.3333, 0.1243], ["N", 0.6667, 0.6667, 0.1243], ["N", 0.8333, 1.0, 0.1243], ["N", 0.6667, 0.1667, 0.1243], ["N", 0.8333, 0.5, 0.1243], ["N", 0.0, 0.8333, 0.1243], ["N", 1.0, 0.3333, 0.1243], ["Ga", 0.1667, 0.6667, 0.166], ["Ga", 0.3333, 1.0, 0.166], ["Ga", 0.1667, 0.1667, 0.166], ["Ga", 0.3333, 0.5, 0.166], ["Ga", 0.5, 0.8333, 0.166], ["Ga", 0.5, 0.3333, 0.166], ["Ga", 0.6667, 0.6667, 0.166], ["Ga", 0.8333, 1.0, 0.166], ["Ga", 0.6667, 0.1667, 0.166], ["Ga", 0.8333, 0.5, 0.166], ["Ga", 0.0, 0.8333, 0.166], ["Ga", 1.0, 0.3333, 0.166], ["N", 0.0, 0.5, 0.1796], ["N", 0.1667, 0.8333, 0.1796], ["N", 0.0, 0.0, 0.1796], ["N", 0.1667, 0.3333, 0.1796], ["N", 0.3333, 0.6667, 0.1796], ["N", 0.3333, 0.1667, 0.1796], ["N", 0.5, 0.5, 0.1796], ["N", 0.6667, 0.8333, 0.1796], ["N", 0.5, 0.0, 0.1796], ["N", 0.6667, 0.3333, 0.1796], ["N", 0.8333, 0.6667, 0.1796], ["N", 0.8333, 0.1667, 0.1796], ["Ga", 0.0, 0.5, 0.2213], ["Ga", 0.1667, 0.8333, 0.2213], ["Ga", 0.0, 0.0, 0.2213], ["Ga", 0.1667, 0.3333, 0.2213], ["Ga", 0.3333, 0.6667, 0.2213], ["Ga", 0.3333, 0.1667, 0.2213], ["Ga", 0.5, 0.5, 0.2213], ["Ga", 0.6667, 0.8333, 0.2213], ["Ga", 0.5, 0.0, 0.2213], ["Ga", 0.6667, 0.3333, 0.2213], ["Ga", 0.8333, 0.6667, 0.2213], ["Ga", 0.8333, 0.1667, 0.2213], ["N", 0.1667, 0.6667, 0.235], ["N", 0.3333, 1.0, 0.235], ["N", 0.1667, 0.1667, 0.235], ["N", 0.3333, 0.5, 0.235], ["N", 0.5, 0.8333, 0.235], ["N", 0.5, 0.3333, 0.235], ["N", 0.6667, 0.6667, 0.235], ["N", 0.8333, 1.0, 0.235], ["N", 0.6667, 0.1667, 0.235], ["N", 0.8333, 0.5, 0.235], ["N", 0.0, 0.8333, 0.235], ["N", 1.0, 0.3333, 0.235], ["H", 0.3333, 1.0, 0.2567], ["H", 0.1667, 0.1667, 0.2567], ["H", 0.3333, 0.5, 0.2567], ["H", 0.5, 0.8333, 0.2567], ["H", 0.6667, 0.6667, 0.2567], ["H", 0.6667, 0.1667, 0.2567], ["H", 0.8333, 0.5, 0.2567], ["H", 0.0, 0.8333, 0.2567], ["H", 1.0, 0.3333, 0.2567], ["O", 0.2968, 0.7395, 0.8338], ["O", 0.1724, 0.6757, 0.8825], ["Sc", 0.6109, 0.0186, 0.8773], ["Al", 0.3207, 0.641, 0.7712], ["O", 0.9499, 0.2404, 0.8258], ["Al", 0.5016, 0.8144, 0.7055], ["O", 0.5134, 0.2926, 0.9119], ["Al", 0.6347, 0.2196, 0.7246], ["O", 0.012, 0.5174, 0.8389], ["O", 0.0616, 0.8328, 0.7455], ["Al", 0.9013, 0.7641, 0.8085], ["O", 0.6608, 0.3627, 0.6342], ["Al", 0.2029, 0.3644, 0.7623], ["Sc", 0.8374, 0.8413, 0.6542], ["O", 0.6652, 0.669, 0.8932], ["N", 0.502, 0.9819, 0.6393], ["O", 0.0096, 0.7039, 0.9175], ["Al", 0.6609, 0.9832, 0.653], ["O", 0.4626, 0.7335, 0.9124], ["O", 0.1327, 0.8627, 0.8643], ["O", 0.8682, 0.6443, 0.8652], ["N", 0.6369, 0.8646, 0.9543], ["O", 0.8648, 0.1835, 0.9574], ["N", 0.2113, 0.0079, 0.694], ["Al", 0.6374, 0.776, 0.916], ["Al", 0.306, 0.3341, 0.8496], ["Al", 0.1847, 0.0076, 0.6543], ["Al", 0.978, 0.7804, 0.8863], ["Al", 0.5558, 0.2557, 0.84], ["Al", 0.9892, 0.3988, 0.7675], ["O", 0.5291, 0.5285, 0.638], ["Sc", 0.8409, 0.444, 0.8662], ["Al", 0.2552, 0.8704, 0.8954], ["Al", 0.9937, 0.166, 0.6517], ["N", 0.5401, 0.9724, 0.7945], ["Sc", 0.3753, 0.707, 0.8723], ["N", 0.024, 0.2727, 0.7472], ["Al", 0.8564, 0.9909, 0.709], ["Al", 0.2999, 0.0108, 0.9485], ["Sc", 0.6286, 0.8744, 0.7714], ["N", 0.8192, 0.1155, 0.6378], ["N", 0.1766, 0.4727, 0.9184], ["N", 0.3232, 0.6569, 0.6408], ["N", 0.5195, 0.1938, 0.6923], ["N", 0.4785, 0.6928, 0.7947], ["Sc", 0.1918, 0.0047, 0.8249], ["Al", 0.9947, 0.8205, 0.9418], ["O", 0.3829, 0.8668, 0.6908], ["O", 0.195, 0.4188, 0.8557], ["N", 0.822, 0.315, 0.7123], ["Al", 0.3006, 0.4907, 0.9475], ["Al", 0.2192, 0.1622, 0.7157], ["N", 0.8361, 0.417, 0.9082], ["Al", 0.6786, 0.5137, 0.6511], ["Al", 0.1528, 0.4876, 0.6539], ["Al", 0.1264, 0.7034, 0.8435], ["N", 0.6301, 0.3747, 0.7405], ["O", 0.8684, 0.645, 0.7812], ["O", 0.8769, 0.851, 0.6945], ["O", 0.349, 0.6504, 0.9649], ["Al", 0.7285, 0.0426, 0.9379], ["O", 0.0011, 0.1974, 0.9032], ["Al", 0.0182, 0.3466, 0.9432], ["Al", 0.9755, 0.0948, 0.8263], ["O", 0.6552, 0.4224, 0.8542], ["Al", 0.4802, 0.648, 0.652], ["O", 0.2633, 0.7849, 0.9298], ["O", 0.4849, 0.8012, 0.7415], ["N", 0.0234, 0.0107, 0.6409], ["O", 0.3101, 0.5217, 0.743], ["Sc", 0.5237, 0.1784, 0.6513], ["Al", 0.0624, 0.713, 0.7692], ["Al", 0.1224, 0.613, 0.9206], ["O", 0.3746, 0.184, 0.9637], ["O", 0.7459, 0.9619, 0.9049], ["N", 0.6747, 0.3724, 0.9573], ["O", 0.0225, 0.5306, 0.6404], ["N", 0.267, 0.0237, 0.9116], ["N", 0.573, 0.8474, 0.8518], ["Al", 0.0388, 0.8583, 0.71], ["O", 0.4483, 0.4667, 0.9576], ["Al", 0.4656, 0.821, 0.8189], ["Al", 0.5267, 0.3632, 0.7063], ["N", 0.7259, 0.704, 0.826], ["Sc", 0.996, 0.0693, 0.7624], ["Al", 0.3893, 0.9525, 0.7733], ["O", 0.583, 0.252, 0.8036], ["Al", 0.4992, 0.3424, 0.9475], ["O", 0.1566, 0.3418, 0.9642], ["N", 0.1368, 0.3311, 0.6387], ["O", 0.6375, 0.809, 0.6388], ["Al", 0.9803, 0.3024, 0.7101], ["Al", 0.0076, 0.6765, 0.6545], ["Al", 0.8537, 0.5171, 0.9422], ["O", 0.8265, 0.3272, 0.7846], ["O", 0.074, 0.7769, 0.8131], ["O", 0.995, 0.5466, 0.7509], ["O", 0.8019, 0.9657, 0.7451], ["N", 0.1243, 0.9282, 0.9682], ["N", 0.3491, 0.3381, 0.705], ["O", 0.1455, 0.4506, 0.6922], ["O", 0.9508, 0.894, 0.9105], ["O", 0.4537, 0.6447, 0.6897], ["Al", 0.4265, 0.8083, 0.9442], ["Al", 0.6764, 0.5922, 0.8605], ["O", 0.6719, 0.9334, 0.6898], ["Al", 0.732, 0.8666, 0.837], ["O", 0.2541, 0.7651, 0.7713], ["O", 0.6385, 0.1112, 0.9191], ["O", 0.385, 0.183, 0.854], ["N", 0.4564, 0.0749, 0.7427], ["Al", 0.1536, 0.3467, 0.8912], ["N", 0.0052, 0.5037, 0.9564], ["Sc", 0.724, 0.1575, 0.8092], ["Sc", 0.8471, 0.5052, 0.7171], ["O", 0.5297, 0.4438, 0.7883], ["O", 0.2389, 0.2213, 0.7599], ["N", 0.8443, 0.6684, 0.6388], ["O", 0.6702, 0.1907, 0.8517], ["O", 0.9527, 0.1538, 0.6892], ["O", 0.3356, 0.1428, 0.6364], ["O", 0.4296, 0.9596, 0.9629], ["O", 0.79, 0.9952, 0.8082], ["Al", 0.3788, 0.0202, 0.7066], ["O", 0.0418, 0.0453, 0.7241], ["O", 0.3151, 0.0426, 0.7931], ["O", 0.4138, 0.9134, 0.8799], ["Sc", 0.7178, 0.4413, 0.7806], ["O", 0.8541, 0.6731, 0.9597], ["O", 0.9989, 0.9613, 0.804], ["O", 0.2823, 0.2951, 0.8877], ["Al", 0.336, 0.8301, 0.6532], ["Al", 0.9204, 0.0221, 0.8939], ["Al", 0.6686, 0.2822, 0.9217], ["Sc", 0.4337, 0.2357, 0.7714], ["Al", 0.3547, 0.1838, 0.8926], ["O", 0.6719, 0.4984, 0.6877], ["O", 0.1675, 0.1819, 0.8312], ["O", 0.9946, 0.6877, 0.6918], ["N", 0.1626, 0.4666, 0.7897], ["Al", 0.0879, 0.4181, 0.8261], ["N", 0.1745, 0.8359, 0.6413], ["Al", 0.5398, 0.5794, 0.8097], ["O", 0.4651, 0.4941, 0.8434], ["O", 0.8972, 0.9817, 0.8572], ["Al", 0.3157, 0.4835, 0.7067]]}, "definitions": "The barrier for holes is the channel's valence edge less the insulator's, and that for electrons is the insulator's conduction edge less the channel's. By our own rule, the glass's valence edge passes over one filled level for every 20 anions, which in oxides usually puts it 0.2 to 0.7 eV under the highest, and with nitrogen can put it further. Its conduction edge passes over up to as many empty levels that are spread over fewer than ten atoms.", "run_times": ["r²SCAN and HSE06 on the channel's crystal (4 atoms): 11 s on 16 vCPUs (Intel Xeon).", "melt, quench and vibrations of the glass with PET-MAD, 6 runs (127 atoms): 2,726 to 3,466 s each on 4 vCPUs (AMD EPYC).", "r²SCAN relaxation of the glass in the DFT code, 6 runs (127 atoms): 170 to 368 s each on 16 vCPUs (Intel Xeon).", "levels of the glass in the DFT code, once with HSE06 and twice with dielectric-dependent PBE0, 6 runs (127 atoms): 301 to 495 s each on 16 vCPUs (Intel Xeon).", "melt and quench of the insulator on the channel with PET-MAD, 10 runs (314 atoms): 1,390 to 2,161 s each on 16 vCPUs (AMD EPYC).", "r²SCAN relaxation of the stack in the DFT code, 10 runs (404 atoms): 426 to 884 s each on 16 vCPUs (Intel Xeon)."]}